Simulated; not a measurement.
{"formula": "C14H15ClCuN2O7", "space_group": "P-1", "property": "relaxed structure and formation energy", "method": {"name": "r²SCAN+rVV10", "program": "dft", "known_error": "On molecular and organic crystals with hydrogen in our tests, none with a Hubbard U, it put 14 formation energies 0.1 eV per atom below their measured enthalpies, and made volumes 5% too small, on average. Its competing phases and elements may have used any of our builds. Put on one zero, their energies agreed within 0.13 meV per atom in nine of ten, but about one magnetic run in fifty ended in another state."}, "notes": ["The hull is built from a list of measured and predicted phases of these elements, in the same method. Most of those were relaxed by a learned potential and then loosely by DFT, which in a few left the potential's cell as it was.", "In our tests the cohesive energies of 22 transition metals missed by 0.4 eV per atom on average, and a compound carries its elements' errors in proportion.", "The formation energy leaves out zero-point energy, which matters with so much hydrogen.", "The cohesive energy is relative to free atoms, and not to free molecules.", "An organic compound can lie far above the hull and still keep, since its bonds change only over high barriers.", "The groups are judged by their atoms' distances, and leave out bonds to metals.", "A label such as N1 counts that element's sites, in the structure's order.", "The formation energy is relative to N₂ molecules, H₂ molecules, fcc Cu, graphite, O₂ molecules and Cl₂ molecules.", "Our list of phases has no other structure of this formula, so none was compared.", "r²SCAN binds monovalent Cu in oxides too weakly against divalent Cu and the metal, by about 0.1 eV for each Cu atom in our test against measurement. So it makes Cu₂O unstable against CuO and Cu, though the real one is stable. r²SCAN binds monovalent Cu in halides too weakly against divalent Cu and the metal, by 0.3 to 0.5 eV for each Cu atom in our tests against measurement. So it makes the real CuCl, CuBr and CuI unstable, and halides with less Cu too stable.", "Without a U, the gap in r²SCAN+rVV10 of a compound with moments on an open d shell can be several times too narrow.", "r²SCAN+rVV10 can choose the wrong magnetic order, or give one to a crystal that really has none."], "caution": "Some of these results are doubtful; see the notes after them.", "structure": {"cell": {"a": 7.659, "b": 8.895, "c": 11.289, "alpha": 83.29, "beta": 79.71, "gamma": 81.35}, "sites": [["N", "2i", 0.0766, 0.3499, 0.3833], ["N", "2i", 0.095, 0.3594, 0.8681], ["H", "2i", 0.0255, 0.8297, 0.1432], ["H", "2i", 0.0869, 0.7627, 0.7952], ["H", "2i", 0.1448, 0.8288, 0.369], ["H", "2i", 0.1591, -0.0005, 0.996], ["H", "2i", 0.256, 0.6383, 0.9557], ["H", "2i", 0.3012, 0.5582, 0.4478], ["H", "2i", 0.3223, 0.3899, 0.6319], ["H", "2i", 0.3262, 0.6627, 0.5664], ["H", "2i", 0.3409, 0.3011, 0.3069], ["H", "2i", 0.3529, 0.5927, 0.8078], ["H", "2i", 0.4072, 0.09, 0.4635], ["H", "2i", 0.4144, 0.3856, 0.0289], ["H", "2i", 0.412, 0.9038, 0.7927], ["H", "2i", 0.4334, 0.1536, 0.6666], ["H", "2i", 0.4597, 0.7432, 0.2794], ["Cu", "2i", 0.0207, 0.5059, 0.2535], ["C", "2i", 0.0342, 0.8027, 0.4392], ["C", "2i", 0.0594, 0.685, 0.5298], ["C", "2i", 0.0749, 0.2114, 0.8969], ["C", "2i", 0.1358, 0.1168, 0.5614], ["C", "2i", 0.1751, 0.1187, 0.9739], ["C", "2i", 0.1769, 0.9974, 0.6624], ["C", "2i", 0.2153, 0.4205, 0.914], ["C", "2i", 0.2384, 0.5917, 0.5375], ["C", "2i", 0.2336, 0.5854, 0.8777], ["C", "2i", 0.2387, 0.2681, 0.3807], ["C", "2i", 0.2736, 0.1515, 0.4682], ["C", "2i", 0.2996, 0.1812, 0.0227], ["C", "2i", 0.3206, 0.3334, 0.9915], ["C", "2i", 0.404, 0.0857, 0.1106], ["O", "2i", 0.0555, 0.9257, 0.7189], ["O", "2i", 0.0761, 0.6568, 0.835], ["O", "2i", 0.2108, 0.4626, 0.621], ["O", "2i", 0.3379, 0.9815, 0.6815], ["O", "2i", 0.376, 0.9565, 0.1493], ["O", "2i", 0.4754, 0.2542, 0.6546], ["O", "2i", 0.4736, 0.8423, 0.8596], ["Cl", "2i", 0.2907, 0.5859, 0.202]], "relaxed_in": "r²SCAN+rVV10", "before_relaxation": {"source": "a measured one from the Crystallography Open Database", "space_group": "P-1", "cell": {"a": 7.747, "b": 9.028, "c": 11.626, "alpha": 81.6, "beta": 80.27, "gamma": 81.51}, "sites": [["N", "2i", 0.0755, 0.3455, 0.382], ["N", "2i", 0.0997, 0.3631, 0.869], ["H", "2i", 0.0018, 0.8261, 0.1351], ["H", "2i", 0.085, 0.739, 0.805], ["H", "2i", 0.1216, 0.828, 0.379], ["H", "2i", 0.1645, 0.0189, 0.9936], ["H", "2i", 0.2449, 0.635, 0.9495], ["H", "2i", 0.2824, 0.5625, 0.4606], ["H", "2i", 0.297, 0.417, 0.632], ["H", "2i", 0.3145, 0.6589, 0.559], ["H", "2i", 0.3277, 0.2871, 0.3182], ["H", "2i", 0.3414, 0.5982, 0.8215], ["H", "2i", 0.3889, 0.0989, 0.4678], ["H", "2i", 0.4004, 0.3788, 0.0269], ["H", "2i", 0.438, 0.893, 0.803], ["H", "2i", 0.445, 0.179, 0.669], ["H", "2i", 0.477, 0.726, 0.286], ["Cu", "2i", 0.0164, 0.5002, 0.2517], ["C", "2i", 0.0271, 0.8038, 0.4392], ["C", "2i", 0.0545, 0.689, 0.5307], ["C", "2i", 0.0813, 0.2152, 0.8983], ["C", "2i", 0.1411, 0.1175, 0.5624], ["C", "2i", 0.1789, 0.1228, 0.9749], ["C", "2i", 0.1838, 0.9993, 0.6633], ["C", "2i", 0.2165, 0.4224, 0.9163], ["C", "2i", 0.2321, 0.5971, 0.5377], ["C", "2i", 0.2342, 0.5866, 0.8803], ["C", "2i", 0.2368, 0.265, 0.3816], ["C", "2i", 0.2736, 0.1527, 0.4698], ["C", "2i", 0.2995, 0.1842, 0.0246], ["C", "2i", 0.3182, 0.3351, 0.9944], ["C", "2i", 0.4024, 0.0864, 0.1118], ["O", "2i", 0.0649, 0.9284, 0.7194], ["O", "2i", 0.0822, 0.6559, 0.8315], ["O", "2i", 0.2079, 0.4716, 0.6244], ["O", "2i", 0.342, 0.9846, 0.6817], ["O", "2i", 0.379, 0.9572, 0.146], ["O", "2i", 0.4719, 0.2646, 0.661], ["O", "2i", 0.4817, 0.8414, 0.855], ["Cl", "2i", 0.2802, 0.585, 0.2035]]}}, "values": {"formation_energy_eV_per_atom": -0.439, "energy_above_hull_meV_per_atom": 201, "cohesive_energy_eV_per_atom": 4.89, "band_gap_eV": 1.71, "gap_is_direct": true, "least_direct_gap_eV": 1.71, "density_g_per_cm3": 1.88, "volume_Å3_per_atom": 9.31, "magnetic_order": "ferromagnetic", "kind_of_order_is_decided_in_this_method": false, "net_moment_μB_per_formula_unit": 1.0, "covalent_groups_of_non_metals_per_formula_unit": {"C7H6NO3": 1, "C7H7NO3": 1, "H2O": 1}, "dimensions_of_bonding": 0, "is_polar": false, "nearest_neighbours_Å": {"H–O": 0.97, "H–C": 1.08, "C–O": 1.22, "N–C": 1.34, "C–C": 1.38, "N–Cu": 1.96, "Cu–Cl": 2.24}, "neighbours": {"N1 and N2": "2 C at 1.34 Å (120° apart) and 1 Cu at 1.96 Å", "H1, H3, H4, H5, H6, H8, H9, H10, H11 and H12": "1 C at 1.08 to 1.10 Å", "H2, H7 and H13": "1 O at 1.00 to 1.02 Å, facing 1 O at 1.52 to 1.61 Å (O–H···O 164 to 172°)", "H14": "1 O at 0.98 Å, facing 1 O at 1.77 Å (O–H···O 174°)", "H15": "1 O at 0.97 Å, facing 1 O at 2.34 Å (O–H···O 124°)", "Cu": "2 N at 1.96 Å, 2 O at 2.07 and 2.14 Å and 1 Cl at 2.24 Å [distorted CuN₂O₂Cl trigonal bipyramid]", "C1, C5, C11 and C13": "1 H at 1.08 Å and 2 C at 1.38 to 1.39 Å (C–C–C 119°)", "C2 and C7": "1 N at 1.34 Å and 2 C at 1.39 to 1.50 Å", "C3 and C10": "1 H at 1.08 to 1.09 Å, 1 N at 1.34 Å and 1 C at 1.38 Å (N–C–C 122°)", "C4 and C12": "3 C at 1.38 to 1.51 Å", "C6 and C14": "2 O at 1.22 to 1.32 Å (125 to 126° apart) and 1 C at 1.49 to 1.51 Å", "C8 and C9": "2 H at 1.09 to 1.10 Å (107° apart), 1 O at 1.41 Å and 1 C at 1.50 Å (O–C–C 108°)", "O1, O4 and O5": "1 C at 1.22 to 1.27 Å", "O2 and O3": "1 H at 1.00 to 1.01 Å, 1 C at 1.41 Å and 1 Cu at 2.07 to 2.14 Å (C–O–Cu 108 to 114°)", "O6": "2 H at 0.97 and 0.98 Å (106° apart)", "O7": "1 H at 1.02 Å and 1 C at 1.32 Å", "Cl": "1 Cu at 2.24 Å"}, "lowest_mixture_of_other_formulas": [{"formula": "C", "share_of_atoms": 0.312}, {"formula": "NH4HCO3", "space_group": "Pccn", "share_of_atoms": 0.25, "formation_energy_eV_per_atom": -0.965, "structure_is_from": "the Materials Project"}, {"formula": "H2O", "space_group": "R-3", "share_of_atoms": 0.225, "formation_energy_eV_per_atom": -1.067, "structure_is_from": "the Materials Project"}, {"formula": "NH4Cl", "space_group": "P-43m", "share_of_atoms": 0.15, "formation_energy_eV_per_atom": -0.706, "structure_is_from": "the Materials Project"}, {"formula": "CO2", "space_group": "Pa-3", "share_of_atoms": 0.037, "formation_energy_eV_per_atom": -1.384, "structure_is_from": "the Materials Project"}, {"formula": "Cu", "share_of_atoms": 0.025}], "energy_above_that_mixture_meV_per_atom": 201}, "measured": ["Measured at 153 K: a = 7.747 Å, b = 9.028 Å, c = 11.626 Å, α = 81.60°, β = 80.27° and γ = 81.51° (Armaghan et al., RSC Adv., 2015; COD 7220244). The relaxed volume is 5.3% smaller. In the measured cell, the relaxed fractional coordinates put every atom but H within 0.13 Å of its measured place, and every H within 0.29 Å. A measured place of H is often rough, above all where it was found with X-rays, which hardly see H and put it too near the atom that it is bonded to."], "notes_on_the_results": {"notes": ["DFT reaches this structure both by itself and after a learned potential has taken the relaxation's first steps. No distortion of lower symmetry was looked for, except any that an order of spins or orbitals brings, so the crystal may be unstable against one.", "The lowest orders that were compared lie within 1 meV per magnetic atom of each other, so in this method the crystal would order only below about 10 K, if at all, unless other pairs of spins couple more strongly.", "Its volume ends 5% smaller than in the measured structure from which it began. The calculation leaves out thermal and zero-point expansion.", "The strongest bonds, judged by their lengths, form separate CuC₁₄O₆N₂H₁₃Cl and H₂O groups, and the shortest contact between those is H–O at 1.52 Å. That joins two of one kind of part, and not parts of different kinds. Between atoms other than H it is O–O at 2.54 Å.", "The magnetic order is undecided, since the lowest states are too close to rank with confidence.", "The band gap is direct, at Γ. Both edges of the gap belong to the minority spin. The valence bands are as high at the zone-boundary point k = (0.5, 0, 0), to within 0.01 eV. Here k is in the reciprocal axes of the conventional cell."]}, "run_times": {"relaxation_and_ground_state": ["The learned potential PET-MAD, first guess at the structure, which DFT may not use (80 atoms): 80 s on 4 vCPUs (AMD EPYC).", "r²SCAN+rVV10 single point, 24 runs: from 11 s (80 atoms, 12 k-points, light settings) to 39 s (160 atoms, 6 k-points, spin-polarised, light settings) on 16 vCPUs (Intel Xeon), summing to 10 min.", "r²SCAN+rVV10 relaxation, 5 runs (80 atoms, spin-polarised): from 32 s (18 k-points, 2 steps) to 2.4 min (60 k-points, 2 steps) on 16 vCPUs, summing to 6.6 min.", "r²SCAN+rVV10 single point with band energies, 2 runs (80 atoms, 60 k-points, spin-polarised): 1.9 min (bands at 66 k-points) and 2.0 min (bands at 37 k-points) on 16 vCPUs (Intel Xeon).", "Together these used 5.6 vCPU-hours."]}}